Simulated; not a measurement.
{"material": "amorphous Ga₀.₇Zr₀.₃O₁.₆₅ on Ge", "family": "amorphous insulators on silicon, germanium and other cubic channels", "design": {"channel": "Ge", "host": "Ga", "guest": "Zr", "share": 0.3, "nitrogen": 0}, "what": "one cell of amorphous Ga₀.₇Zr₀.₃O₁.₆₅", "formula": "Ga30Zr13O71", "method": "Quenched from the melt with the learned potential PET-MAD, which also gave the vibrations, and relaxed with its cell in r²SCAN (our DFT code). The gap with vibrations is from one snapshot, so its difference from the gap at rest is noisy. A gap is at Γ. It passes over one filled level for every 20 anions, and up to as many empty ones that are spread over fewer than ten atoms. The optical permittivity is from r²SCAN in VASP.", "check_against_measurements": {"summary": "This method failed its check, against internal photoemission from one group on 12 channels and photoemission from seven groups on silicon. Between channels, a change in the insulator's conduction edge over the channel's valence edge was 0.68 eV off (root mean square), where 0.5 was allowed and predicting no change gives 0.70. A change of insulator was 0.69 eV off for electrons, against 0.64, and 0.87 for holes, against 0.92. Without silica, both were about twice as far off as predicting no change. Against internal photoemission, the conduction edges of insulators other than silica lay 0.5 eV too low on silicon, on average, and 0.5 eV too high on germanium. Barriers for holes were 0.7 eV too high on average, and Al₂O₃'s and HfO₂'s on silicon 0.9 to 2.3 eV too high. Nine of the alloy channels weren't compared, SiGe among them. The channel's gap, which the barrier for electrons subtracts, is unchecked, as are the density, the permittivity and the bonds.", "properties": {}}, "caveats": ["By our own rule, a cell is partly crystallised if its cations' strongest Bragg peak is over half a perfect crystal's. Glassy ones have 0.15 to 0.4 of it, and some lie between.", "The hybrid's gaps of these glasses can miss those of real films by about 2 eV either way. Silica's is 9.9 eV against a measured 8.9 (Afanas'ev and Stesmans, 2000)."], "quench_ps": 14.1, "partly_crystallised": false, "density_g_cm3": 5.193, "optical_permittivity_zz": 3.868, "gap_ev": {"r2scan": 3.361, "hse06": 4.468, "dielectric_dependent_pbe0": 5.295, "dielectric_dependent_pbe0_with_vibrations": 5.131}, "cations": {"Ga": {"anions_around": 4.533, "median_bond_angstrom": 1.878}, "Zr": {"anions_around": 6.846, "median_bond_angstrom": 2.136}}, "largest_force_left_ev_angstrom": 0.048, "structure_from_learned_potential": {"lattice_angstrom": [[11.308, 0.0, 0.0], [0.0, 11.308, 0.0], [0.0, 0.0, 11.308]], "sites_fractional": [["Ga", 0.9022, 0.1762, 0.8027], ["O", 0.4994, 0.1475, 0.9434], ["O", 0.2456, 0.6386, 0.9158], ["O", 0.7718, 0.9389, 0.674], ["O", 0.2422, 0.5094, 0.4028], ["O", 0.4269, 0.1055, 0.5515], ["Ga", 0.4619, 0.4096, 0.6639], ["Ga", 0.7552, 0.415, 0.7458], ["O", 0.4764, 0.3813, 0.4986], ["Zr", 0.5274, 0.9491, 0.5566], ["O", 0.0907, 0.2252, 0.2055], ["O", 0.6273, 0.9503, 0.9543], ["Zr", 0.4386, 0.2911, 0.063], ["Zr", 0.3717, 0.3993, 0.3369], ["O", 0.5072, 0.3093, 0.2257], ["O", 0.0788, 0.3464, 0.5156], ["O", 0.5058, 0.2707, 0.7399], ["Zr", 0.2654, 0.6761, 0.4771], ["O", 0.1172, 0.9091, 0.7069], ["O", 0.3557, 0.2204, 0.3596], ["Ga", 0.5728, 0.5404, 0.163], ["Ga", 0.6248, 0.4496, 0.4824], ["O", 0.472, 0.499, 0.0431], ["O", 0.7304, 0.5041, 0.1242], ["Ga", 0.9248, 0.3021, 0.5442], ["Ga", 0.8206, 0.3197, 0.3168], ["O", 0.0674, 0.6003, 0.5144], ["O", 0.248, 0.6765, 0.6591], ["O", 0.4936, 0.5256, 0.3049], ["O", 0.8352, 0.9752, 0.3502], ["O", 0.5455, 0.9911, 0.7382], ["O", 0.8511, 0.3014, 0.1603], ["O", 0.1053, 0.2226, 0.7877], ["O", 0.31, 0.3143, 0.648], ["Ga", 0.1969, 0.1112, 0.1498], ["Ga", 0.8702, 0.8313, 0.2808], ["O", 0.8347, 0.8315, 0.8782], ["O", 0.9164, 0.1678, 0.6391], ["O", 0.6218, 0.3189, 0.9873], ["Ga", 0.0694, 0.4805, 0.4055], ["Ga", 0.9469, 0.5907, 0.6188], ["O", 0.0698, 0.8423, 0.9351], ["Zr", 0.5464, 0.1802, 0.3637], ["O", 0.8786, 0.0701, 0.0987], ["O", 0.3139, 0.0772, 0.7977], ["O", 0.6331, 0.4602, 0.6504], ["Ga", 0.2081, 0.7778, 0.002], ["Ga", 0.1583, 0.3437, 0.8922], ["O", 0.2358, 0.9911, 0.2591], ["O", 0.4338, 0.6312, 0.5245], ["Ga", 0.1558, 0.6149, 0.7761], ["Ga", 0.5243, 0.6831, 0.3762], ["Ga", 0.7707, 0.0399, 0.2125], ["Zr", 0.1513, 0.0167, 0.8515], ["O", 0.8389, 0.712, 0.621], ["Ga", 0.3847, 0.1736, 0.6904], ["O", 0.9552, 0.9212, 0.5498], ["O", 0.6599, 0.705, 0.9537], ["Ga", 0.7851, 0.6082, 0.9921], ["Ga", 0.3831, 0.8944, 0.2495], ["Ga", 0.7042, 0.7198, 0.5366], ["O", 0.0668, 0.3608, 0.0199], ["Ga", 0.9742, 0.208, 0.0785], ["O", 0.2945, 0.388, 0.1747], ["O", 0.3828, 0.8525, 0.5883], ["O", 0.3774, 0.7596, 0.3437], ["O", 0.8818, 0.436, 0.6378], ["O", 0.0927, 0.0767, 0.021], ["O", 0.8763, 0.205, 0.4223], ["O", 0.1758, 0.0762, 0.5093], ["O", 0.4704, 0.8053, 0.8495], ["O", 0.3148, 0.3672, 0.9296], ["O", 0.0655, 0.5087, 0.2393], ["O", 0.2319, 0.7682, 0.1584], ["O", 0.0008, 0.8746, 0.1886], ["O", 0.7942, 0.4775, 0.8926], ["Ga", 0.1539, 0.328, 0.6573], ["O", 0.2743, 0.9169, 0.9435], ["Zr", 0.9296, 0.915, 0.0146], ["Zr", 0.6619, 0.8581, 0.8058], ["Zr", 0.4404, 0.9827, 0.9126], ["O", 0.8842, 0.2499, 0.9448], ["O", 0.6149, 0.8227, 0.4442], ["O", 0.9075, 0.6551, 0.083], ["Zr", 0.8254, 0.0475, 0.5223], ["O", 0.6649, 0.5975, 0.439], ["O", 0.0079, 0.6729, 0.752], ["O", 0.8783, 0.6888, 0.3389], ["O", 0.603, 0.7526, 0.6661], ["O", 0.771, 0.8777, 0.1474], ["O", 0.4562, 0.9022, 0.105], ["O", 0.6529, 0.081, 0.4889], ["Ga", 0.7731, 0.3596, 0.0233], ["Ga", 0.6098, 0.2232, 0.8543], ["O", 0.7455, 0.2492, 0.7677], ["O", 0.899, 0.4516, 0.3715], ["Zr", 0.9377, 0.8512, 0.7251], ["O", 0.9542, 0.0213, 0.8417], ["Ga", 0.3095, 0.0816, 0.4272], ["O", 0.3332, 0.1523, 0.0842], ["Ga", 0.3714, 0.5222, 0.9213], ["Ga", 0.1411, 0.8514, 0.2616], ["Zr", 0.427, 0.7149, 0.6983], ["Ga", 0.1362, 0.3838, 0.1628], ["O", 0.6352, 0.1116, 0.2334], ["O", 0.4248, 0.5359, 0.7666], ["O", 0.6762, 0.324, 0.3922], ["O", 0.1548, 0.8209, 0.423], ["Ga", 0.1176, 0.9341, 0.5408], ["O", 0.1324, 0.4531, 0.7678], ["O", 0.587, 0.7013, 0.2111], ["Zr", 0.6125, 0.8185, 0.082], ["Ga", 0.9063, 0.573, 0.2285], ["O", 0.4458, 0.9991, 0.3658]]}, "structure_after_r2scan": {"lattice_angstrom": [[12.047, 0.06, -0.164], [0.06, 10.712, -0.486], [-0.164, -0.486, 10.962]], "sites_fractional": [["Ga", 0.8873, 0.1761, 0.7943], ["O", 0.473, 0.1578, 0.9403], ["O", 0.233, 0.6285, 0.8995], ["O", 0.7766, 0.9437, 0.6751], ["O", 0.2408, 0.5151, 0.4118], ["O", 0.4232, 0.0844, 0.5702], ["Ga", 0.468, 0.3886, 0.6522], ["Ga", 0.7452, 0.4027, 0.7375], ["O", 0.4925, 0.3399, 0.4796], ["Zr", 0.5461, 0.9448, 0.5707], ["O", 0.0958, 0.2641, 0.216], ["O", 0.6093, 0.9716, 0.9694], ["Zr", 0.4153, 0.293, 0.059], ["Zr", 0.3783, 0.4136, 0.3502], ["O", 0.478, 0.2698, 0.2312], ["O", 0.0813, 0.3204, 0.5033], ["O", 0.5058, 0.2678, 0.7521], ["Zr", 0.2879, 0.6986, 0.4746], ["O", 0.115, 0.9008, 0.7151], ["O", 0.2946, 0.2379, 0.3609], ["Ga", 0.5608, 0.5568, 0.1347], ["Ga", 0.6256, 0.4352, 0.4732], ["O", 0.4627, 0.4887, 0.019], ["O", 0.7038, 0.5116, 0.104], ["Ga", 0.9311, 0.3016, 0.5238], ["Ga", 0.8209, 0.3166, 0.3078], ["O", 0.0644, 0.5885, 0.5503], ["O", 0.2659, 0.6814, 0.6557], ["O", 0.4932, 0.519, 0.2761], ["O", 0.8267, 0.9302, 0.3633], ["O", 0.5777, 0.0207, 0.751], ["O", 0.8693, 0.3733, 0.1641], ["O", 0.1214, 0.2039, 0.7834], ["O", 0.3176, 0.3006, 0.6399], ["Ga", 0.2234, 0.1647, 0.2142], ["Ga", 0.8783, 0.7979, 0.2412], ["O", 0.8358, 0.8477, 0.8811], ["O", 0.9162, 0.1737, 0.6266], ["O", 0.648, 0.2699, 0.9954], ["Ga", 0.0868, 0.4707, 0.4239], ["Ga", 0.9334, 0.5776, 0.629], ["O", 0.0607, 0.8445, 0.9436], ["Zr", 0.5584, 0.1576, 0.3491], ["O", 0.8851, 0.1143, 0.1318], ["O", 0.3108, 0.0595, 0.8033], ["O", 0.6269, 0.4488, 0.643], ["Ga", 0.1943, 0.7731, 0.995], ["Ga", 0.1502, 0.3553, 0.8784], ["O", 0.2345, 0.0059, 0.2831], ["O", 0.439, 0.5962, 0.4986], ["Ga", 0.1498, 0.6073, 0.7277], ["Ga", 0.5291, 0.679, 0.3697], ["Ga", 0.8077, 0.0483, 0.2503], ["Zr", 0.1502, 0.0258, 0.8628], ["O", 0.835, 0.7073, 0.611], ["Ga", 0.3827, 0.1675, 0.7178], ["O", 0.9617, 0.9254, 0.5574], ["O", 0.6631, 0.738, 0.9675], ["Ga", 0.7693, 0.6239, 0.0033], ["Ga", 0.3651, 0.8901, 0.241], ["Ga", 0.751, 0.7131, 0.4694], ["O", 0.0755, 0.3852, 0.0187], ["Ga", 0.9906, 0.2346, 0.0785], ["O", 0.296, 0.4064, 0.1793], ["O", 0.4017, 0.8353, 0.5751], ["O", 0.3866, 0.7595, 0.3379], ["O", 0.8687, 0.4244, 0.6412], ["O", 0.0713, 0.0868, 0.0239], ["O", 0.8643, 0.177, 0.3905], ["O", 0.1873, 0.0937, 0.5425], ["O", 0.4599, 0.8145, 0.8493], ["O", 0.2999, 0.3606, 0.9184], ["O", 0.062, 0.5285, 0.2649], ["O", 0.2315, 0.7795, 0.1602], ["O", 0.0034, 0.8834, 0.1987], ["O", 0.7827, 0.4862, 0.8867], ["Ga", 0.1671, 0.2716, 0.6335], ["O", 0.2616, 0.9149, 0.955], ["Zr", 0.9388, 0.9486, 0.0182], ["Zr", 0.6695, 0.8668, 0.8216], ["Zr", 0.4178, 0.9811, 0.9401], ["O", 0.8944, 0.2662, 0.9437], ["O", 0.6248, 0.8153, 0.4422], ["O", 0.8903, 0.6528, 0.1116], ["Zr", 0.8189, 0.0336, 0.5299], ["O", 0.6627, 0.5802, 0.4196], ["O", 0.006, 0.671, 0.7611], ["O", 0.8584, 0.6762, 0.3453], ["O", 0.6001, 0.7739, 0.6709], ["O", 0.7976, 0.8918, 0.1294], ["O", 0.4505, 0.9143, 0.1119], ["O", 0.6495, 0.0775, 0.4947], ["Ga", 0.77, 0.3635, 0.0109], ["Ga", 0.6073, 0.1835, 0.8483], ["O", 0.7393, 0.2319, 0.7613], ["O", 0.9104, 0.4295, 0.4032], ["Zr", 0.9385, 0.8493, 0.7281], ["O", 0.9544, 0.0279, 0.8336], ["Ga", 0.3149, 0.0965, 0.4459], ["O", 0.3044, 0.1537, 0.0768], ["Ga", 0.3556, 0.5175, 0.9016], ["Ga", 0.1382, 0.8673, 0.2678], ["Zr", 0.4449, 0.7063, 0.6959], ["Ga", 0.1475, 0.4196, 0.1657], ["O", 0.6525, 0.0543, 0.2314], ["O", 0.4277, 0.5286, 0.756], ["O", 0.6804, 0.3117, 0.3622], ["O", 0.162, 0.8298, 0.4298], ["Ga", 0.1126, 0.9483, 0.5568], ["O", 0.1343, 0.4367, 0.7385], ["O", 0.5821, 0.7206, 0.2025], ["Zr", 0.6215, 0.8753, 0.116], ["Ga", 0.9079, 0.54, 0.236], ["O", 0.4418, 0.0188, 0.3508]]}, "run_times": ["r²SCAN and HSE06 on the channel's crystal in our DFT code (8 atoms): 44 s on 16 vCPUs (Intel Xeon).", "melt, quench and vibrations of the glass with PET-MAD, 6 runs (114 atoms): 2,698 to 2,878 s each on 4 vCPUs (AMD EPYC).", "r²SCAN relaxation of the glass in our DFT code, 6 runs (114 atoms): 90 to 799 s each on 16 vCPUs (AMD EPYC, Intel Xeon).", "levels of the glass in our DFT code, once with HSE06 and twice with dielectric-dependent PBE0, 6 runs (114 atoms): 331 to 737 s each on 16 vCPUs (AMD EPYC, Intel Xeon).", "melt and quench of the insulator on the channel with PET-MAD, 10 runs (247 atoms): 568 to 1,208 s each on 16 vCPUs (AMD EPYC, Intel Xeon).", "r²SCAN relaxation of the stack in our DFT code, 10 runs (247 atoms): 283 to 828 s each on 16 vCPUs (Intel Xeon)."]}